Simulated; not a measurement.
{"material": "Zn₀.₀₆₂₅Cd₀.₀₆₂₅Mg₀.₈₇₅S/Ge on Ge(110)", "family": "junctions between semiconductors of different families", "design": {"substrate": "Ge", "face": "110", "first": "Zn0.0625Cd0.0625Mg0.875S", "second": "Ge"}, "junction": "Zn₀.₀₆₂₅Cd₀.₀₆₂₅Mg₀.₈₇₅S/Ge on Ge(110)", "substrate": "Ge", "face": "110", "method": "VASP. Each layer is strained to the substrate's lattice and relaxed in r²SCAN+rVV10. Its band edges are HSE06's, plus the shift that spin–orbit coupling gives the valence edge in r²SCAN. A superlattice of the two, relaxed in r²SCAN, lines them up. An alloy's conduction edge is the centre of its lowest unfolded valley. Its valence edge comes from the centre of its cell's three top levels, split again by the standard three-band formula, with its parents' calculated splitting under this strain and the cell's own strength of spin–orbit coupling.", "check_against_measurements": {"summary": "Against 14 measured junctions between families, the barrier for holes missed by 0.38 eV on average and by up to 0.75. Ten have germanium or its tin alloy as one side, six of them from one laboratory, and all ten steps came out too large in size. Only two join a III–V to a II–VI, and both came out about 0.2 eV too small. The other two, with silicon and copper chloride, came out 0.6 eV too small, and silicon-rich layers were left out of these rules after that was seen. Ten were measured on (001), where the offset depends on the interface's make-up, and all were calculated on (110). Barriers for electrons missed by 0.34 on average, their changes were no better than predicting none, and the gaps weren't scored.", "properties": {"barrier for holes": {"bar": "missed, with values 0.38 eV off on average against a bar of 0.34, though its error in a change is 0.17 where predicting no change has 0.49", "least_change_taken_as_resolved": "0.65 eV"}}, "failed": {"barrier for electrons": "an error in a change of 0.34 eV, against a bar of 0.17 and 0.33 for predicting no change"}}, "limits": "The atoms are at rest and the interfaces abrupt. Each layer is taken as coherent and uniform, whether or not it could be grown so. This method's gaps are mostly too small, by up to about 0.3 eV in cubic III–V compounds, 0.5 in cubic II–VI ones and 0.9 in ZnO, so it can close a narrow gap that is really open. Real interfaces between families mix and dope each other, which is left out. Against the centre of the top levels in cells of 256 atoms, in r²SCAN without spin–orbit coupling, an alloy's valence edge was mostly within 0.04 eV, but up to 0.12 too low in alloys of very unlike anions, whose highest, partly localised level lay up to 0.18 above it. The small cell also mixes the valleys, so the conduction edge can lie 0.3 eV above the cell's lowest level, and is then uncertain by about 0.1.", "definition": "A barrier is the step in energy that a carrier meets in passing from the first layer into the second, as the mean of the superlattice's two interfaces. For electrons it is the second layer's conduction edge less the first's, and for holes the first layer's valence edge less the second's.", "barriers_eV": {"HSE06": {"electrons": -0.396, "holes": -2.962}, "HSE06 with spin–orbit coupling": {"electrons": -0.396, "holes": -3.041}}, "alignment_as_calculated": "of type I, with both carriers in the second layer, though its smaller barrier is near enough to zero for the method's error to change the type", "first_layer": {"material": "Zn0.0625Cd0.0625Mg0.875S", "cell": "one special quasirandom structure of 32 atoms", "unstrained_a_by_Vegards_law_A": 5.643, "mean_strain_in_plane_percent": 0.12, "strain_along_growth_axis_percent": -0.06, "mean_tensile_stress_in_plane_GPa": 0.1, "mean_bond_lengths_A": {"Cd–S": 2.533, "Mg–S": 2.445, "Zn–S": 2.361}, "band_gap_eV": {"HSE06": 4.17, "HSE06 with spin–orbit coupling": 4.153}, "HSE06_valleys_above_conduction_edge_eV": {"Γ": [0.0], "X": [0.55, 0.55, 0.55], "Δ": [0.75, 0.74, 0.75], "L": [1.7, 1.7, 1.7, 1.71]}, "splitting_of_top_two_valence_bands_from_its_parents_under_this_strain_eV": 0.008, "small_cells_own_highest_level_above_the_valence_edge_eV": 0.014, "structure_before_relaxing": {"cell_A": [[7.99, 0.0, 0.0], [0.0, 11.3, 0.0], [0.0, 0.0, 7.974]], "symbols": ["Cd", "S", "Mg", "S", "Mg", "S", "Zn", "S", "Mg", "S", "Mg", "S", "Mg", "S", "Mg", "S", "Mg", "S", "Mg", "S", "Mg", "S", "Mg", "S", "Mg", "S", "Mg", "S", "Mg", "S", "Mg", "S"], "positions_A": [[0.0, 0.0, 0.997], [0.0, 1.412, 2.99], [1.998, 2.825, 2.99], [1.998, 4.238, 0.997], [0.0, 0.0, 4.984], [0.0, 1.412, 6.978], [1.998, 2.825, 6.978], [1.998, 4.238, 4.984], [0.0, 5.65, 0.997], [0.0, 7.062, 2.99], [1.998, 8.475, 2.99], [1.998, 9.888, 0.997], [0.0, 5.65, 4.984], [0.0, 7.062, 6.978], [1.998, 8.475, 6.978], [1.998, 9.888, 4.984], [3.995, 0.0, 0.997], [3.995, 1.412, 2.99], [5.993, 2.825, 2.99], [5.993, 4.238, 0.997], [3.995, 0.0, 4.984], [3.995, 1.412, 6.978], [5.993, 2.825, 6.978], [5.993, 4.238, 4.984], [3.995, 5.65, 0.997], [3.995, 7.062, 2.99], [5.993, 8.475, 2.99], [5.993, 9.888, 0.997], [3.995, 5.65, 4.984], [3.995, 7.062, 6.978], [5.993, 8.475, 6.978], [5.993, 9.888, 4.984]]}, "structure_after_relaxing": {"cell_A": [[7.99, 0.0, 0.0], [0.0, 11.3, 0.0], [0.0, 0.0, 7.976]], "symbols": ["Cd", "S", "Mg", "S", "Mg", "S", "Zn", "S", "Mg", "S", "Mg", "S", "Mg", "S", "Mg", "S", "Mg", "S", "Mg", "S", "Mg", "S", "Mg", "S", "Mg", "S", "Mg", "S", "Mg", "S", "Mg", "S"], "positions_A": [[0.019, 0.007, 0.994], [-0.004, 1.472, 3.057], [2.0, 2.849, 3.016], [1.997, 4.189, 0.948], [0.003, 0.025, 5.011], [0.062, 1.523, 6.937], [2.018, 2.838, 6.985], [2.002, 4.204, 5.059], [0.003, 5.624, 0.972], [0.005, 7.027, 2.995], [1.999, 8.448, 3.016], [2.067, 9.824, 0.997], [0.002, 5.623, 5.011], [-0.006, 7.063, 6.977], [1.999, 8.453, 6.955], [1.992, 9.898, 4.986], [3.991, 0.026, 0.972], [3.99, 1.428, 2.977], [5.983, 2.843, 2.969], [5.989, 4.24, 0.977], [3.981, 0.031, 4.981], [3.947, 1.473, 6.968], [5.99, 2.851, 6.953], [5.989, 4.243, 4.966], [3.988, 5.629, 0.977], [3.989, 7.022, 3.002], [5.991, 8.447, 3.017], [5.935, 9.846, 1.001], [3.993, 5.623, 5.01], [3.996, 7.053, 6.974], [5.987, 8.465, 6.965], [5.988, 9.913, 4.993]]}}, "second_layer": {"material": "Ge", "cell": "four atoms", "unstrained_a_by_Vegards_law_A": 5.65, "mean_strain_in_plane_percent": 0.0, "strain_along_growth_axis_percent": -0.0, "mean_tensile_stress_in_plane_GPa": -0.1, "mean_bond_lengths_A": {"Ge–Ge": 2.447}, "band_gap_eV": {"HSE06": 0.812, "HSE06 with spin–orbit coupling": 0.716}, "HSE06_valleys_above_conduction_edge_eV": {"L": [-0.0, -0.0, 0.0, 0.0], "Γ": [0.09], "Δ": [0.24, 0.24, 0.24], "X": [0.44, 0.44, 0.44]}, "r2SCAN_splitting_of_top_two_valence_bands_eV": 0.0, "structure_before_relaxing": {"cell_A": [[3.995, 0.0, 0.0], [0.0, 5.65, 0.0], [0.0, 0.0, 3.995]], "symbols": ["Ge", "Ge", "Ge", "Ge"], "positions_A": [[0.0, 0.0, 0.999], [0.0, 1.412, 2.996], [1.998, 2.825, 2.996], [1.998, 4.238, 0.999]]}, "structure_after_relaxing": {"cell_A": [[3.995, 0.0, 0.0], [0.0, 5.65, 0.0], [0.0, 0.0, 3.995]], "symbols": ["Ge", "Ge", "Ge", "Ge"], "positions_A": [[0.0, 0.0, 0.999], [0.0, 1.412, 2.996], [1.998, 2.825, 2.996], [1.998, 4.238, 0.999]]}}, "superlattice_before_relaxing": {"cell_A": [[7.99, 0.0, 0.0], [0.0, 11.3, 0.0], [0.0, 0.0, 31.933]], "symbols": ["Cd", "S", "Mg", "S", "Mg", "S", "Zn", "S", "Mg", "S", "Mg", "S", "Mg", "S", "Mg", "S", "Mg", "S", "Mg", "S", "Mg", "S", "Mg", "S", "Mg", "S", "Mg", "S", "Mg", "S", "Mg", "S", "Cd", "S", "Mg", "S", "Mg", "S", "Zn", "S", "Mg", "S", "Mg", "S", "Mg", "S", "Mg", "S", "Mg", "S", "Mg", "S", "Mg", "S", "Mg", "S", "Mg", "S", "Mg", "S", "Mg", "S", "Mg", "S", "Ge", "Ge", "Ge", "Ge", "Ge", "Ge", "Ge", "Ge", "Ge", "Ge", "Ge", "Ge", "Ge", "Ge", "Ge", "Ge", "Ge", "Ge", "Ge", "Ge", "Ge", "Ge", "Ge", "Ge", "Ge", "Ge", "Ge", "Ge", "Ge", "Ge", "Ge", "Ge", "Ge", "Ge", "Ge", "Ge", "Ge", "Ge", "Ge", "Ge", "Ge", "Ge", "Ge", "Ge", "Ge", "Ge", "Ge", "Ge", "Ge", "Ge", "Ge", "Ge", "Ge", "Ge", "Ge", "Ge", "Ge", "Ge", "Ge", "Ge", "Ge", "Ge", "Ge", "Ge"], "positions_A": [[0.019, 0.007, 0.994], [7.986, 1.472, 3.057], [2.0, 2.849, 3.016], [1.997, 4.189, 0.948], [0.003, 0.025, 5.011], [0.062, 1.523, 6.937], [2.018, 2.838, 6.985], [2.002, 4.204, 5.059], [0.003, 5.624, 0.972], [0.005, 7.027, 2.995], [1.999, 8.448, 3.016], [2.067, 9.824, 0.997], [0.002, 5.623, 5.011], [7.984, 7.063, 6.977], [1.999, 8.453, 6.955], [1.992, 9.898, 4.986], [3.991, 0.026, 0.972], [3.99, 1.428, 2.977], [5.983, 2.843, 2.969], [5.989, 4.24, 0.977], [3.981, 0.031, 4.981], [3.947, 1.473, 6.968], [5.99, 2.851, 6.953], [5.989, 4.243, 4.966], [3.988, 5.629, 0.977], [3.989, 7.022, 3.002], [5.991, 8.447, 3.017], [5.935, 9.846, 1.001], [3.993, 5.623, 5.01], [3.996, 7.053, 6.974], [5.987, 8.465, 6.965], [5.988, 9.913, 4.993], [0.019, 0.007, 8.97], [7.986, 1.472, 11.033], [2.0, 2.849, 10.992], [1.997, 4.189, 8.924], [0.003, 0.025, 12.987], [0.062, 1.523, 14.912], [2.018, 2.838, 14.961], [2.002, 4.204, 13.035], [0.003, 5.624, 8.948], [0.005, 7.027, 10.971], [1.999, 8.448, 10.992], [2.067, 9.824, 8.973], [0.002, 5.623, 12.987], [7.984, 7.063, 14.953], [1.999, 8.453, 14.931], [1.992, 9.898, 12.962], [3.991, 0.026, 8.948], [3.99, 1.428, 10.953], [5.983, 2.843, 10.945], [5.989, 4.24, 8.953], [3.981, 0.031, 12.956], [3.947, 1.473, 14.944], [5.99, 2.851, 14.929], [5.989, 4.243, 12.942], [3.988, 5.629, 8.953], [3.989, 7.022, 10.978], [5.991, 8.447, 10.993], [5.935, 9.846, 8.977], [3.993, 5.623, 12.986], [3.996, 7.053, 14.95], [5.987, 8.465, 14.941], [5.988, 9.913, 12.969], [7.99, 0.0, 16.951], [7.99, 1.412, 18.948], [1.998, 2.825, 18.948], [1.998, 4.238, 16.951], [7.99, 0.0, 20.946], [7.99, 1.412, 22.943], [1.998, 2.825, 22.943], [1.998, 4.238, 20.946], [7.99, 0.0, 24.941], [7.99, 1.412, 26.939], [1.998, 2.825, 26.939], [1.998, 4.238, 24.941], [7.99, 0.0, 28.936], [7.99, 1.412, 30.934], [1.998, 2.825, 30.934], [1.998, 4.238, 28.936], [7.99, 5.65, 16.951], [7.99, 7.062, 18.948], [1.998, 8.475, 18.948], [1.998, 9.888, 16.951], [7.99, 5.65, 20.946], [7.99, 7.062, 22.943], [1.998, 8.475, 22.943], [1.998, 9.888, 20.946], [7.99, 5.65, 24.941], [7.99, 7.062, 26.939], [1.998, 8.475, 26.939], [1.998, 9.888, 24.941], [7.99, 5.65, 28.936], [7.99, 7.062, 30.934], [1.998, 8.475, 30.934], [1.998, 9.888, 28.936], [3.995, 0.0, 16.951], [3.995, 1.412, 18.948], [5.993, 2.825, 18.948], [5.993, 4.238, 16.951], [3.995, 0.0, 20.946], [3.995, 1.412, 22.943], [5.993, 2.825, 22.943], [5.993, 4.238, 20.946], [3.995, 0.0, 24.941], [3.995, 1.412, 26.939], [5.993, 2.825, 26.939], [5.993, 4.238, 24.941], [3.995, 0.0, 28.936], [3.995, 1.412, 30.934], [5.993, 2.825, 30.934], [5.993, 4.238, 28.936], [3.995, 5.65, 16.951], [3.995, 7.062, 18.948], [5.993, 8.475, 18.948], [5.993, 9.888, 16.951], [3.995, 5.65, 20.946], [3.995, 7.062, 22.943], [5.993, 8.475, 22.943], [5.993, 9.888, 20.946], [3.995, 5.65, 24.941], [3.995, 7.062, 26.939], [5.993, 8.475, 26.939], [5.993, 9.888, 24.941], [3.995, 5.65, 28.936], [3.995, 7.062, 30.934], [5.993, 8.475, 30.934], [5.993, 9.888, 28.936]]}, "superlattice_after_relaxing": {"cell_A": [[7.99, 0.0, 0.0], [0.0, 11.3, 0.0], [0.0, 0.0, 31.933]], "symbols": ["Cd", "S", "Mg", "S", "Mg", "S", "Zn", "S", "Mg", "S", "Mg", "S", "Mg", "S", "Mg", "S", "Mg", "S", "Mg", "S", "Mg", "S", "Mg", "S", "Mg", "S", "Mg", "S", "Mg", "S", "Mg", "S", "Cd", "S", "Mg", "S", "Mg", "S", "Zn", "S", "Mg", "S", "Mg", "S", "Mg", "S", "Mg", "S", "Mg", "S", "Mg", "S", "Mg", "S", "Mg", "S", "Mg", "S", "Mg", "S", "Mg", "S", "Mg", "S", "Ge", "Ge", "Ge", "Ge", "Ge", "Ge", "Ge", "Ge", "Ge", "Ge", "Ge", "Ge", "Ge", "Ge", "Ge", "Ge", "Ge", "Ge", "Ge", "Ge", "Ge", "Ge", "Ge", "Ge", "Ge", "Ge", "Ge", "Ge", "Ge", "Ge", "Ge", "Ge", "Ge", "Ge", "Ge", "Ge", "Ge", "Ge", "Ge", "Ge", "Ge", "Ge", "Ge", "Ge", "Ge", "Ge", "Ge", "Ge", "Ge", "Ge", "Ge", "Ge", "Ge", "Ge", "Ge", "Ge", "Ge", "Ge", "Ge", "Ge", "Ge", "Ge", "Ge", "Ge"], "positions_A": [[-0.002, -0.049, 0.918], [7.99, 1.225, 3.142], [2.005, 2.562, 3.043], [1.998, 4.041, 1.034], [0.018, -0.248, 5.05], [0.063, 1.267, 6.964], [2.02, 2.585, 6.986], [2.011, 3.951, 5.064], [0.001, 5.482, 1.065], [0.004, 6.804, 3.109], [1.995, 8.2, 3.005], [2.026, 9.653, 1.011], [0.013, 5.361, 5.07], [7.992, 6.813, 7.022], [2.005, 8.202, 6.959], [2.002, 9.636, 4.985], [3.997, -0.192, 1.068], [3.997, 1.172, 3.083], [5.987, 2.565, 3.004], [5.991, 4.047, 1.01], [3.984, -0.242, 5.058], [3.948, 1.218, 7.018], [5.989, 2.587, 6.968], [5.988, 3.995, 4.981], [3.992, 5.487, 1.064], [3.994, 6.812, 3.104], [5.998, 8.203, 3.026], [5.963, 9.647, 1.021], [3.991, 5.374, 5.063], [3.999, 6.803, 7.02], [5.99, 8.21, 6.966], [5.995, 9.66, 5.001], [0.012, -0.234, 9.007], [7.99, 1.224, 11.076], [2.011, 2.576, 10.947], [2.003, 3.942, 8.918], [0.021, -0.239, 13.018], [0.082, 1.3, 14.968], [2.003, 2.767, 15.006], [2.002, 3.964, 12.947], [0.013, 5.374, 8.988], [0.003, 6.793, 10.985], [2.005, 8.19, 10.937], [2.062, 9.585, 8.954], [0.012, 5.36, 12.97], [7.99, 6.875, 14.929], [1.997, 8.312, 14.901], [1.999, 9.653, 12.875], [3.98, -0.227, 8.991], [3.996, 1.169, 10.988], [5.981, 2.579, 10.933], [5.996, 3.989, 8.956], [3.977, -0.234, 12.986], [3.917, 1.297, 14.95], [5.995, 2.638, 14.901], [5.99, 4.004, 12.893], [3.989, 5.375, 8.992], [3.994, 6.779, 10.997], [5.987, 8.203, 10.938], [5.928, 9.609, 8.952], [3.985, 5.362, 12.986], [3.997, 6.882, 14.939], [5.995, 8.319, 14.885], [5.994, 9.687, 12.875], [8.002, 0.126, 17.04], [7.985, 1.694, 18.924], [1.998, 3.092, 18.958], [1.999, 4.327, 16.857], [7.985, 0.252, 20.908], [7.987, 1.678, 22.901], [1.996, 3.09, 22.942], [1.997, 4.507, 20.947], [7.987, 0.266, 24.896], [7.986, 1.67, 26.891], [1.993, 3.082, 26.949], [1.994, 4.501, 24.946], [7.987, 0.264, 28.882], [7.987, 1.599, 30.911], [2.026, 2.946, 30.825], [1.998, 4.528, 28.938], [7.988, 5.733, 17.032], [7.996, 7.34, 18.903], [1.998, 8.76, 18.945], [1.996, 10.014, 16.858], [7.987, 5.916, 20.907], [7.989, 7.33, 22.911], [1.996, 8.741, 22.953], [1.996, 10.145, 20.954], [7.988, 5.917, 24.91], [7.987, 7.324, 26.91], [1.993, 8.739, 26.952], [1.994, 10.155, 24.95], [7.987, 5.937, 28.921], [7.989, 7.172, 31.021], [2.002, 8.559, 30.828], [2.002, 10.163, 28.958], [3.985, 0.122, 17.032], [4.0, 1.692, 18.92], [5.992, 3.111, 18.957], [5.992, 4.338, 16.853], [3.998, 0.252, 20.909], [3.994, 1.676, 22.907], [5.99, 3.092, 22.951], [5.991, 4.502, 20.957], [3.992, 0.267, 24.908], [3.992, 1.672, 26.907], [5.99, 3.083, 26.948], [5.99, 4.504, 24.95], [3.991, 0.286, 28.916], [3.994, 1.51, 31.027], [5.959, 2.947, 30.817], [5.986, 4.529, 28.935], [3.999, 5.735, 17.036], [3.99, 7.342, 18.905], [5.993, 8.759, 18.913], [5.995, 10.039, 16.828], [3.997, 5.916, 20.906], [3.992, 7.329, 22.908], [5.99, 8.739, 22.948], [5.992, 10.132, 20.94], [3.991, 5.915, 24.905], [3.991, 7.329, 26.897], [5.99, 8.739, 26.951], [5.99, 10.155, 24.946], [3.992, 5.939, 28.897], [3.992, 7.156, 31.003], [5.984, 8.558, 30.832], [5.982, 10.162, 28.96]]}, "run_times": ["r²SCAN+rVV10 relaxation of a strained layer in VASP, 2 runs (4 to 32 atoms): 65 to 4,320 s each on 16 vCPUs (AMD EPYC, Intel Xeon).", "r²SCAN and HSE06 levels of a strained layer in VASP, 2 runs (4 to 32 atoms): 246 to 1,182 s each on 16 vCPUs (AMD EPYC, Intel Xeon).", "r²SCAN levels of a strained layer, without and with spin–orbit coupling, in VASP, 2 runs (4 to 32 atoms): 62 to 482 s each on 16 vCPUs (AMD EPYC, Intel Xeon).", "r²SCAN relaxation of the superlattice in VASP (128 atoms): 4,989 s on 60 vCPUs (AMD EPYC)."]}